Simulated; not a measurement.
{"material": "TaMoN on diamond(001)", "family": "contacts to diamond", "design": {"semiconductor": "diamond", "face": "(001)", "contact": "TaMoN", "termination": null}, "name": "TaMoN on diamond(001)", "semiconductor": "diamond", "semiconductor_face": "(001)", "contact": "TaMoN", "contact_structure": "relaxed from COD 1525430", "contact_space_group": "P4/nmm", "spin": "none, so any magnetic order is left out", "terminating_element": null, "segregated_element": null, "method": "Periodic cells of alternating semiconductor and contact, each with two interfaces and its own orientation of the contact, which takes the strain. The learned potential PET-MAD chose each cell's endings and arrangement. Our DFT code then relaxed all but the semiconductor's middle in r²SCAN (PAW, 480 eV). A barrier joins r²SCAN's Fermi level to the bulk's HSE06 band edges through the electrostatic potential in that middle, with spin–orbit coupling in the valence edge. It and the interface energy are means of the cell's two interfaces. The interface energy is against the bulk semiconductor and the strained contact, whose strain energy is the learned potential's, at the chemical potentials given, which are in the middle of any range that is left free, and against the pure element for any added atoms. That with no reservoir has each cell at the potentials that favour it least, of those that the two crystals allow. A relaxation has settled once its forces are under 0.12 eV/Å and the next step promises under 0.03 eV, or once they are under 0.35 eV/Å and two steps have gained under 0.03 eV.", "check_against_measurements": {"summary": "This method failed its comparison with measurements on such contacts. Against published hole barriers of 38 contacts on bare or terminated diamond, it was 0.62 eV off (root mean square), and 0.31 eV too high on average. The difference between two contacts or terminations was 0.66 eV off, which ties with the 0.67 eV of predicting none. Compounds and interface energies are unchecked. That comparison came before terminated faces were made to keep their order, and a rerun of most of those cases was no better. The calculated gap is 5.30 eV, against a measured 5.47 (as quoted by Baumann and Nemanich, Journal of Applied Physics 83, 2072, 1998). So these values are this method's, and aren't known to be a real contact's.", "properties": {}}, "notes": ["with one cell, the barrier is that of the arrangement found, and another search could give a different one", "every interface is clean and at 0 K; the search lets the outer 3 to 4 Å of each crystal mix, which for a reactive metal can take up most or all of the contact, as that may be only 11 Å thick", "the search is short and can miss the lowest arrangement, and the barriers have no image lowering or band bending", "the k-mesh is shifted to leave out the zone's centre, so states at a band's very edge aren't sampled; a negative barrier means that the Fermi level lies in the band, and its size is rough", "VASP supplied the band edges' small steps from the k-mesh to the true extrema, and the spin–orbit shift"], "electron_barrier_eV": 4.42, "hole_barrier_eV": 0.88, "hse06_band_gap_eV": 5.3, "interface_energy_J_per_m2": 3.56, "interface_energy_with_no_reservoir_J_per_m2": 5.24, "values_are": "means over the cells", "cells_without_a_result": 0, "barrier_standard_error_eV": 0.14, "barrier_standard_error_is": "from the 0.14 eV by which such a contact's cells usually scatter", "chemical_potentials_against_the_elements_eV": {"C": 0.0, "Ta": -0.89, "Mo": -0.89, "N": -0.89}, "cells": [{"contact_face": "(001)", "contact_strains_percent": [3.5, 3.5], "area_angstrom2": 50.7, "formula": "C161Mo20N31Ta30", "electron_barrier_eV": 4.42, "hole_barrier_eV": 0.88, "interface_energy_J_per_m2": 3.56, "rough_electron_barriers_at_the_semiconductors_upper_and_lower_faces_from_the_field_in_its_middle_eV": [4.28, 4.55], "k_mesh": [4, 4, 1], "largest_force_eV_per_angstrom": 0.305, "relaxation_settled": true, "thickest_mixed_layer_angstrom": 0.0, "contact_atoms": 81, "contact_atoms_over_3.6_angstrom_from_the_semiconductors": 58, "structure_from_the_learned_potential": {"lattice_angstrom": [[5.035, 5.035, 0.0], [-5.035, 5.035, 0.0], [0.798, 2.414, 38.647]], "species": ["Ta", "Ta", "Ta", "Ta", "Ta", "N", "N", "N", "N", "N", "N", "N", "N", "N", "N", "Ta", "Ta", "Ta", "Ta", "Ta", "C", "C", "C", "C", "C", "C", "C", "C", "C", "C", "C", "C", "C", "C", "C", "C", "C", "C", "C", "C", "C", "C", "C", "C", "C", "C", "C", "C", "C", "C", "C", "C", "C", "C", "C", "C", "C", "C", "C", "C", "C", "C", "C", "C", "C", "C", "C", "C", "C", "C", "C", "C", "C", "C", "C", "C", "C", "C", "C", "C", "C", "C", "C", "C", "C", "C", "C", "C", "C", "C", "C", "C", "C", "C", "C", "C", "C", "C", "C", "C", "C", "C", "C", "C", "C", "C", "C", "C", "C", "C", "C", "C", "C", "C", "C", "C", "C", "C", "C", "C", "C", "C", "C", "C", "C", "C", "C", "C", "C", "C", "C", "C", "C", "C", "C", "C", "C", "C", "C", "C", "C", "C", "C", "C", "C", "C", "C", "C", "C", "C", "C", "C", "C", "C", "C", "C", "C", "C", "C", "C", "C", "C", "C", "C", "C", "C", "C", "C", "C", "C", "C", "C", "C", "C", "C", "C", "C", "C", "C", "C", "C", "N", "Ta", "Ta", "Ta", "Ta", "Ta", "N", "N", "N", "N", "N", "N", "N", "N", "N", "N", "Ta", "Ta", "Ta", "Ta", "Ta", "Mo", "Mo", "Mo", "Mo", "Mo", "Mo", "Mo", "Mo", "Mo", "Mo", "Ta", "Ta", "Ta", "Ta", "Ta", "N", "N", "N", "N", "N", "N", "N", "N", "N", "N", "Ta", "Ta", "Ta", "Ta", "Ta", "Mo", "Mo", "Mo", "Mo", "Mo", "Mo", "Mo", "Mo", "Mo", "Mo"], "cartesian_positions_angstrom": [[-0.329, 1.188, -11.632], [-1.334, 8.224, -11.622], [1.664, 7.252, -11.608], [0.653, 4.169, -11.603], [-2.302, 5.251, -11.568], [2.658, 5.211, -11.425], [1.653, 2.179, -11.312], [-1.352, 3.22, -11.275], [-0.288, 6.224, -11.256], [0.711, 9.268, -11.172], [-1.512, 8.274, -9.525], [-0.381, 1.116, -9.486], [1.686, 7.176, -9.444], [-2.037, 5.487, -9.406], [0.731, 4.141, -9.406], [2.653, 5.165, -9.287], [1.707, 2.233, -9.053], [-1.371, 2.875, -9.028], [-0.064, 6.116, -8.972], [0.368, 9.19, -8.96], [-2.806, 4.973, -8.337], [-0.473, 7.524, -7.124], [2.929, 5.033, -7.097], [4.598, 5.0, -7.082], [-2.178, 7.515, -7.094], [-0.471, 5.056, -7.064], [-0.383, 2.538, -7.047], [-2.022, 2.541, -7.027], [-2.113, 5.034, -7.004], [-0.072, 1.239, -6.278], [-0.102, 8.788, -6.264], [-0.071, 3.8, -6.258], [2.604, 3.766, -6.261], [2.618, 6.294, -6.265], [-0.101, 6.3, -6.248], [-2.437, 6.303, -6.202], [-2.417, 3.778, -6.204], [1.268, 3.799, -5.438], [1.259, 6.297, -5.44], [1.259, 8.794, -5.425], [-3.776, 6.291, -5.411], [-1.267, 8.796, -5.265], [-1.25, 1.258, -5.268], [-1.265, 6.3, -5.244], [-1.248, 3.786, -5.244], [1.262, 5.041, -4.501], [1.252, 2.53, -4.502], [-3.786, 5.026, -4.501], [1.254, 7.55, -4.501], [3.778, 5.033, -4.418], [-1.261, 7.55, -4.403], [-1.25, 2.52, -4.409], [-1.251, 5.036, -4.398], [0.0, 0.0, -3.561], [0.0, 2.518, -3.561], [-2.518, 2.518, -3.561], [-2.518, 5.036, -3.561], [2.518, 2.518, -3.561], [2.518, 5.036, -3.561], [0.0, 5.036, -3.561], [0.0, 7.553, -3.561], [0.0, 1.259, -2.67], [0.0, 3.777, -2.67], [-2.518, 3.777, -2.67], [-2.518, 6.294, -2.67], [2.518, 3.777, -2.67], [2.518, 6.294, -2.67], [0.0, 6.294, -2.67], [0.0, 8.812, -2.67], [-3.777, 3.777, -1.78], [1.259, 1.259, -1.78], [-1.259, 1.259, -1.78], [-1.259, 3.777, -1.78], [-1.259, 6.294, -1.78], [3.777, 3.777, -1.78], [1.259, 3.777, -1.78], [1.259, 6.294, -1.78], [-3.777, 5.036, -0.89], [1.259, 2.518, -0.89], [-1.259, 2.518, -0.89], [-1.259, 5.036, -0.89], [-1.259, 7.553, -0.89], [3.777, 5.036, -0.89], [1.259, 5.036, -0.89], [1.259, 7.553, -0.89], [-2.518, 2.518, 0.0], [-2.518, 5.036, 0.0], [0.0, 0.0, 0.0], [0.0, 2.518, 0.0], [0.0, 5.036, 0.0], [0.0, 7.553, 0.0], [2.518, 2.518, 0.0], [2.518, 5.036, 0.0], [-2.518, 3.777, 0.89], [-2.518, 6.294, 0.89], [0.0, 1.259, 0.89], [0.0, 3.777, 0.89], [0.0, 6.294, 0.89], [0.0, 8.812, 0.89], [2.518, 3.777, 0.89], [2.518, 6.294, 0.89], [-1.259, 1.259, 1.78], [-1.259, 3.777, 1.78], [-3.777, 3.777, 1.78], [1.259, 1.259, 1.78], [1.259, 3.777, 1.78], [1.259, 6.294, 1.78], [-1.259, 6.294, 1.78], [3.777, 3.777, 1.78], [-1.259, 2.518, 2.67], [-1.259, 5.036, 2.67], [-3.777, 5.036, 2.67], [1.259, 2.518, 2.67], [1.259, 5.036, 2.67], [1.259, 7.553, 2.67], [-1.259, 7.553, 2.67], [3.777, 5.036, 2.67], [0.0, 0.0, 3.561], [0.0, 2.518, 3.561], [-2.518, 2.518, 3.561], [-2.518, 5.036, 3.561], [2.518, 2.518, 3.561], [2.518, 5.036, 3.561], [0.0, 5.036, 3.561], [0.0, 7.553, 3.561], [-0.006, 1.26, 4.445], [-0.001, 8.811, 4.44], [0.005, 6.295, 4.443], [-0.0, 3.776, 4.44], [-2.52, 3.778, 4.458], [2.522, 6.293, 4.455], [-2.513, 6.296, 4.461], [2.52, 3.775, 4.457], [-1.244, 1.256, 5.348], [1.238, 8.818, 5.338], [1.244, 3.771, 5.34], [-1.238, 6.294, 5.342], [-1.243, 3.779, 5.338], [-1.24, 8.813, 5.344], [1.247, 6.285, 5.338], [1.243, 1.255, 5.337], [-1.241, 2.521, 6.224], [-1.246, 7.553, 6.234], [3.796, 5.032, 6.234], [1.241, 5.028, 6.227], [-3.8, 5.035, 6.235], [1.243, 7.55, 6.219], [1.252, 2.513, 6.228], [-1.249, 5.038, 6.234], [2.514, 5.035, 7.06], [2.51, 7.544, 7.051], [-2.529, 5.028, 7.075], [-2.517, 7.558, 7.079], [0.009, 2.521, 7.166], [0.001, 5.039, 7.175], [-5.029, 5.033, 7.181], [-0.0, 7.55, 7.177], [-2.537, 3.757, 7.91], [2.525, 6.287, 7.902], [2.531, 3.795, 7.923], [-2.529, 6.294, 7.932], [0.001, 3.788, 8.086], [0.009, 1.265, 8.086], [-0.005, 8.798, 8.103], [-0.006, 6.29, 8.107], [3.696, 6.288, 8.859], [-1.359, 3.769, 8.878], [1.356, 3.81, 8.909], [3.694, 3.785, 8.924], [1.354, 6.298, 8.908], [-3.707, 3.754, 8.934], [-1.359, 6.278, 8.936], [-3.7, 6.31, 8.951], [-1.666, 2.5, 9.658], [-1.753, 4.997, 9.712], [-3.376, 5.02, 9.714], [1.678, 2.574, 9.728], [3.408, 5.071, 9.744], [1.722, 7.527, 9.747], [-1.682, 7.551, 9.749], [1.713, 5.067, 9.773], [-0.937, 2.414, 10.944], [0.848, 3.55, 11.563], [1.246, 6.638, 11.702], [-2.494, 4.824, 11.724], [4.466, 5.401, 11.734], [-1.533, 7.613, 11.938], [-1.872, 2.667, 12.038], [0.414, 8.612, 12.046], [-0.554, 5.59, 12.075], [1.524, 1.565, 12.156], [2.605, 4.603, 12.203], [0.447, 3.557, 13.829], [1.445, 6.623, 13.911], [-0.547, 0.595, 13.933], [-2.568, 4.595, 13.984], [-1.519, 7.6, 14.078], [-1.556, 2.601, 14.218], [-0.518, 5.56, 14.267], [0.469, 8.651, 14.273], [1.461, 1.568, 14.289], [2.458, 4.591, 14.303], [1.471, 6.616, 16.089], [0.457, 3.581, 16.064], [-0.553, 0.574, 16.094], [-1.55, 7.612, 16.145], [-2.555, 4.589, 16.116], [2.472, 4.599, 17.573], [1.462, 1.572, 17.574], [0.466, 8.622, 17.576], [-0.538, 5.594, 17.571], [-1.551, 2.58, 17.559], [1.471, 6.609, 19.377], [0.468, 3.592, 19.37], [-0.539, 0.571, 19.377], [-1.549, 7.622, 19.39], [-2.557, 4.6, 19.382], [2.483, 4.595, 19.719], [1.478, 1.576, 19.722], [0.464, 8.626, 19.721], [-0.547, 5.607, 19.717], [-1.551, 2.583, 19.707], [1.475, 6.614, 21.591], [0.461, 3.591, 21.589], [-0.546, 0.572, 21.591], [-1.548, 7.622, 21.602], [-2.552, 4.594, 21.596], [2.476, 4.598, 21.926], [1.47, 1.579, 21.934], [0.465, 8.632, 21.93], [-0.542, 5.606, 21.927], [-1.548, 2.585, 21.915], [1.462, 6.612, 23.736], [0.466, 3.591, 23.737], [-0.538, 0.567, 23.739], [-1.554, 7.616, 23.751], [-2.565, 4.607, 23.745], [2.481, 4.592, 25.194], [1.473, 1.581, 25.253], [0.462, 8.619, 25.218], [-0.552, 5.611, 25.214], [-1.559, 2.586, 25.161]]}, "structure_relaxed_in_r2scan": {"lattice_angstrom": [[5.035, 5.035, 0.0], [-5.035, 5.035, 0.0], [0.92, 2.403, 38.758]], "species": ["Ta", "Ta", "Ta", "Ta", "Ta", "N", "N", "N", "N", "N", "N", "N", "N", "N", "N", "Ta", "Ta", "Ta", "Ta", "Ta", "C", "C", "C", "C", "C", "C", "C", "C", "C", "C", "C", "C", "C", "C", "C", "C", "C", "C", "C", "C", "C", "C", "C", "C", "C", "C", "C", "C", "C", "C", "C", "C", "C", "C", "C", "C", "C", "C", "C", "C", "C", "C", "C", "C", "C", "C", "C", "C", "C", "C", "C", "C", "C", "C", "C", "C", "C", "C", "C", "C", "C", "C", "C", "C", "C", "C", "C", "C", "C", "C", "C", "C", "C", "C", "C", "C", "C", "C", "C", "C", "C", "C", "C", "C", "C", "C", "C", "C", "C", "C", "C", "C", "C", "C", "C", "C", "C", "C", "C", "C", "C", "C", "C", "C", "C", "C", "C", "C", "C", "C", "C", "C", "C", "C", "C", "C", "C", "C", "C", "C", "C", "C", "C", "C", "C", "C", "C", "C", "C", "C", "C", "C", "C", "C", "C", "C", "C", "C", "C", "C", "C", "C", "C", "C", "C", "C", "C", "C", "C", "C", "C", "C", "C", "C", "C", "C", "C", "C", "C", "C", "C", "N", "Ta", "Ta", "Ta", "Ta", "Ta", "N", "N", "N", "N", "N", "N", "N", "N", "N", "N", "Ta", "Ta", "Ta", "Ta", "Ta", "Mo", "Mo", "Mo", "Mo", "Mo", "Mo", "Mo", "Mo", "Mo", "Mo", "Ta", "Ta", "Ta", "Ta", "Ta", "N", "N", "N", "N", "N", "N", "N", "N", "N", "N", "Ta", "Ta", "Ta", "Ta", "Ta", "Mo", "Mo", "Mo", "Mo", "Mo", "Mo", "Mo", "Mo", "Mo", "Mo"], "cartesian_positions_angstrom": [[-0.387, 1.182, -11.669], [-1.444, 8.178, -11.628], [1.562, 7.229, -11.616], [0.57, 4.177, -11.621], [-2.409, 5.208, -11.602], [2.591, 5.203, -11.397], [1.586, 2.178, -11.301], [-1.428, 3.156, -11.297], [-0.396, 6.197, -11.258], [0.583, 9.245, -11.239], [-1.523, 8.213, -9.492], [-0.474, 1.14, -9.5], [1.579, 7.161, -9.426], [-2.16, 5.351, -9.46], [0.639, 4.117, -9.422], [2.478, 5.153, -9.287], [1.676, 2.149, -9.01], [-1.312, 2.917, -9.057], [-0.244, 6.228, -8.947], [0.316, 9.252, -9.032], [-2.939, 5.104, -8.263], [-0.456, 7.524, -7.098], [2.93, 5.03, -7.116], [4.605, 5.004, -7.093], [-2.162, 7.506, -7.07], [-0.467, 5.083, -7.073], [-0.357, 2.542, -7.067], [-2.028, 2.542, -7.076], [-2.148, 5.058, -6.99], [-0.07, 1.248, -6.28], [-0.101, 8.8, -6.26], [-0.067, 3.803, -6.269], [2.598, 3.769, -6.274], [2.618, 6.301, -6.285], [-0.108, 6.301, -6.219], [-2.437, 6.3, -6.175], [-2.416, 3.776, -6.222], [1.264, 3.787, -5.444], [1.261, 6.3, -5.438], [1.257, 8.802, -5.429], [-3.781, 6.289, -5.416], [-1.269, 8.8, -5.272], [-1.252, 1.258, -5.282], [-1.266, 6.306, -5.224], [-1.242, 3.78, -5.26], [1.267, 5.032, -4.505], [1.252, 2.521, -4.5], [-3.781, 5.036, -4.495], [1.26, 7.555, -4.503], [3.776, 5.032, -4.421], [-1.26, 7.559, -4.397], [-1.252, 2.518, -4.415], [-1.254, 5.036, -4.401], [0.0, 0.0, -3.561], [0.0, 2.518, -3.561], [-2.518, 2.518, -3.561], [-2.518, 5.036, -3.561], [2.518, 2.518, -3.561], [2.518, 5.036, -3.561], [0.0, 5.036, -3.561], [0.0, 7.553, -3.561], [0.0, 1.259, -2.67], [0.0, 3.777, -2.67], [-2.518, 3.777, -2.67], [-2.518, 6.294, -2.67], [2.518, 3.777, -2.67], [2.518, 6.294, -2.67], [0.0, 6.294, -2.67], [0.0, 8.812, -2.67], [-3.777, 3.777, -1.78], [1.259, 1.259, -1.78], [-1.259, 1.259, -1.78], [-1.259, 3.777, -1.78], [-1.259, 6.294, -1.78], [3.777, 3.777, -1.78], [1.259, 3.777, -1.78], [1.259, 6.294, -1.78], [-3.777, 5.036, -0.89], [1.259, 2.518, -0.89], [-1.259, 2.518, -0.89], [-1.259, 5.036, -0.89], [-1.259, 7.553, -0.89], [3.777, 5.036, -0.89], [1.259, 5.036, -0.89], [1.259, 7.553, -0.89], [-2.518, 2.518, 0.0], [-2.518, 5.036, 0.0], [0.0, 0.0, 0.0], [0.0, 2.518, 0.0], [0.0, 5.036, 0.0], [0.0, 7.553, 0.0], [2.518, 2.518, 0.0], [2.518, 5.036, 0.0], [-2.518, 3.777, 0.89], [-2.518, 6.294, 0.89], [0.0, 1.259, 0.89], [0.0, 3.777, 0.89], [0.0, 6.294, 0.89], [0.0, 8.812, 0.89], [2.518, 3.777, 0.89], [2.518, 6.294, 0.89], [-1.259, 1.259, 1.78], [-1.259, 3.777, 1.78], [-3.777, 3.777, 1.78], [1.259, 1.259, 1.78], [1.259, 3.777, 1.78], [1.259, 6.294, 1.78], [-1.259, 6.294, 1.78], [3.777, 3.777, 1.78], [-1.259, 2.518, 2.67], [-1.259, 5.036, 2.67], [-3.777, 5.036, 2.67], [1.259, 2.518, 2.67], [1.259, 5.036, 2.67], [1.259, 7.553, 2.67], [-1.259, 7.553, 2.67], [3.777, 5.036, 2.67], [0.0, 0.0, 3.561], [0.0, 2.518, 3.561], [-2.518, 2.518, 3.561], [-2.518, 5.036, 3.561], [2.518, 2.518, 3.561], [2.518, 5.036, 3.561], [0.0, 5.036, 3.561], [0.0, 7.553, 3.561], [-0.001, 1.26, 4.446], [-0.0, 8.812, 4.443], [-0.004, 6.297, 4.448], [-0.002, 3.778, 4.448], [-2.519, 3.778, 4.457], [2.515, 6.295, 4.456], [-2.52, 6.294, 4.457], [2.52, 3.779, 4.455], [-1.247, 1.262, 5.34], [1.24, 8.817, 5.341], [1.245, 3.776, 5.341], [-1.252, 6.299, 5.348], [-1.249, 3.781, 5.344], [-1.243, 8.815, 5.343], [1.239, 6.297, 5.344], [1.244, 1.262, 5.342], [-1.246, 2.525, 6.228], [-1.254, 7.557, 6.242], [3.79, 5.038, 6.229], [1.241, 5.038, 6.23], [-3.797, 5.039, 6.235], [1.237, 7.556, 6.231], [1.243, 2.522, 6.238], [-1.254, 5.042, 6.239], [2.516, 5.035, 7.06], [2.509, 7.555, 7.06], [-2.532, 5.043, 7.085], [-2.525, 7.566, 7.089], [-0.001, 2.527, 7.175], [-0.008, 5.052, 7.179], [-5.036, 5.027, 7.177], [-0.014, 7.551, 7.185], [-2.538, 3.774, 7.926], [2.52, 6.288, 7.893], [2.522, 3.8, 7.934], [-2.532, 6.307, 7.954], [-0.004, 3.802, 8.095], [0.004, 1.262, 8.083], [-0.011, 8.798, 8.117], [-0.011, 6.298, 8.123], [3.697, 6.289, 8.853], [-1.363, 3.777, 8.899], [1.349, 3.803, 8.914], [3.687, 3.788, 8.94], [1.359, 6.296, 8.895], [-3.714, 3.762, 8.939], [-1.372, 6.293, 8.962], [-3.719, 6.322, 8.951], [-1.638, 2.494, 9.657], [-1.759, 5.01, 9.744], [-3.432, 5.031, 9.734], [1.664, 2.577, 9.752], [3.41, 5.077, 9.747], [1.724, 7.518, 9.746], [-1.686, 7.567, 9.782], [1.705, 5.074, 9.778], [-0.888, 2.394, 10.931], [0.884, 3.521, 11.605], [1.38, 6.5, 11.665], [-2.518, 4.725, 11.729], [4.594, 5.41, 11.704], [-1.417, 7.578, 11.973], [-1.808, 2.613, 12.059], [0.494, 8.561, 12.059], [-0.465, 5.559, 12.084], [1.604, 1.52, 12.161], [2.669, 4.551, 12.177], [0.535, 3.523, 13.864], [1.524, 6.574, 13.905], [-0.468, 0.525, 13.911], [-2.495, 4.57, 13.963], [-1.478, 7.567, 14.077], [-1.486, 2.546, 14.256], [-0.45, 5.522, 14.266], [0.552, 8.58, 14.274], [1.516, 1.522, 14.312], [2.533, 4.579, 14.298], [1.532, 6.575, 16.104], [0.525, 3.542, 16.085], [-0.492, 0.527, 16.105], [-1.484, 7.58, 16.135], [-2.49, 4.56, 16.118], [2.531, 4.565, 17.597], [1.517, 1.538, 17.599], [0.524, 8.592, 17.597], [-0.484, 5.562, 17.595], [-1.5, 2.548, 17.596], [1.521, 6.579, 19.421], [0.51, 3.558, 19.418], [-0.494, 0.538, 19.421], [-1.504, 7.588, 19.425], [-2.51, 4.565, 19.423], [2.524, 4.566, 19.76], [1.514, 1.545, 19.764], [0.511, 8.594, 19.762], [-0.496, 5.573, 19.759], [-1.505, 2.553, 19.76], [1.512, 6.583, 21.639], [0.506, 3.563, 21.635], [-0.5, 0.539, 21.64], [-1.509, 7.588, 21.643], [-2.519, 4.57, 21.641], [2.519, 4.569, 21.989], [1.511, 1.548, 21.99], [0.506, 8.595, 21.99], [-0.503, 5.573, 21.988], [-1.508, 2.555, 21.986], [1.508, 6.582, 23.806], [0.507, 3.568, 23.802], [-0.499, 0.54, 23.807], [-1.51, 7.593, 23.809], [-2.523, 4.577, 23.81], [2.521, 4.571, 25.283], [1.507, 1.558, 25.32], [0.51, 8.598, 25.301], [-0.513, 5.576, 25.295], [-1.509, 2.558, 25.284]]}}], "notes_on_the_results": {"notes": ["the search could add or remove atoms at the chemical potentials given, as if from a reservoir, and the interface energy includes what that gained; had the two crystals been their only source, with pure elements left over, the same cells would give 5.24 J/m², or less if those elements reacted in turn"]}, "run_times": ["structure search with the learned potential PET-MAD (242 atoms): 1,620 s on 16 vCPUs (AMD EPYC).", "r²SCAN relaxation in our DFT code (242 atoms): 439 s on 16 vCPUs (AMD EPYC).", "r²SCAN single point in our DFT code (242 atoms): 878 s on 16 vCPUs (AMD EPYC)."]}